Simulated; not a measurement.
{"formula": "C19H20O4", "space_group": "P1", "property": "spin–orbit splittings at the band edges", "method": {"name": "r²SCAN with spin–orbit coupling", "program": "dft", "known_error": "In our tests on 11 semiconductors with no atom heavier than tellurium, r²SCAN's split-off energies were typically 5% under the measured ones (in Carrier and Wei, arXiv:cond-mat/0403409), while its gaps are usually too narrow, and its spin splittings have had only one test against measurement (Sakano et al., arXiv:1205.3005)."}, "notes": ["The bands, and so the gap, were made self-consistent with spin–orbit coupling, with no atom moved.", "Coordinates of k are in the reciprocal axes of the conventional cell.", "The remaining notes are on the crystal's structure and ground state.", "In a crystal of molecules, the gap in r²SCAN+rVV10 was typically 35 to 45% narrower than by G₀W₀ in our tests."], "values": {"r²SCAN_gap_without_the_coupling_eV": 4.09, "r²SCAN_gap_with_the_coupling_eV": 4.09, "valence_top_at": "zone-boundary point k = (0.5, 0, 0)", "conduction_bottom_at": "near k = (0.46, 0.25, −0.12)", "valence_spin_splitting_meV": 0, "valence_spin_splitting_coefficient_α_eV_Å": "under 0.05", "conduction_spin_splitting_meV": 0}, "structure": {"cell": {"a": 5.175, "b": 7.5, "c": 9.775, "alpha": 77.64, "beta": 83.5, "gamma": 87.7}, "sites": [["C", "1a", 0, 0, 0], ["C", "1a", -0.0138, 0.8994, 0.5497], ["C", "1a", -0.0084, 0.7274, 0.6373], ["C", "1a", 0.1326, 0.5612, 0.2819], ["C", "1a", 0.1482, 0.218, 0.4584], ["C", "1a", 0.1593, 0.7541, 0.1927], ["C", "1a", 0.1682, 0.0308, 0.5533], ["C", "1a", 0.1735, 0.4031, 0.2006], ["C", "1a", 0.1784, 0.6835, 0.7315], ["C", "1a", 0.1866, 0.2135, 0.2984], ["C", "1a", 0.3089, 0.5287, 0.397], ["C", "1a", 0.3171, 0.3643, 0.482], ["C", "1a", 0.3547, 0.9849, 0.6476], ["C", "1a", 0.359, 0.8132, 0.7364], ["C", "1a", 0.4302, 0.4185, 0.1101], ["C", "1a", 0.454, 0.1404, 0.258], ["C", "1a", 0.8115, 0.0619, 0.8924], ["C", "1a", 0.8447, 0.2583, 0.8135], ["C", "1a", 0.9755, 0.8043, 0.0801], ["H", "1a", 0.0363, 0.2779, 0.7537], ["H", "1a", 0.006, 0.7181, 0.002], ["H", "1a", 0.0216, 0.4102, 0.1304], ["H", "1a", 0.0443, 0.1223, 0.2769], ["H", "1a", 0.1239, 0.8459, 0.2659], ["H", "1a", 0.1837, 0.55, 0.801], ["H", "1a", 0.3594, 0.7769, 0.1449], ["H", "1a", 0.4195, 0.6424, 0.4111], ["H", "1a", 0.4356, 0.339, 0.5688], ["H", "1a", 0.5005, 0.0817, 0.6534], ["H", "1a", 0.5034, 0.7799, 0.8101], ["H", "1a", 0.6146, 0.0393, 0.947], ["H", "1a", 0.6976, 0.2968, 0.7402], ["H", "1a", 0.8231, 0.3517, 0.8856], ["H", "1a", 0.7725, 0.7842, 0.1254], ["H", "1a", 0.8355, 0.9672, 0.8204], ["H", "1a", 0.8366, 0.9323, 0.4786], ["H", "1a", 0.8477, 0.628, 0.633], ["H", "1a", 0.9302, 0.546, 0.3317], ["H", "1a", 0.9442, 0.264, 0.4753], ["O", "1a", 0.1634, 0.101, 0.0213], ["O", "1a", 0.5107, 0.5388, 0.0154], ["O", "1a", 0.5598, 0.9994, 0.3052], ["O", "1a", 0.5861, 0.2667, 0.152]], "relaxed_in": "r²SCAN+rVV10", "starting_structure": "a measured one from the Crystallography Open Database"}, "ground_state": {"method": "r²SCAN+rVV10", "program": "dft", "energy_above_hull_meV_per_atom": 170, "magnetic_order": "none"}, "notes_on_the_results": {"notes": ["Without the coupling, neither edge is a threefold level that lies clear of the other bands, so no split-off energy is given.", "Spins at the valence edge: the band's two branches lie within 1 meV of each other. Near the zone-boundary point k = (0.5, 0, 0) they have no splitting that is linear in k, or one with a coefficient under 0.05 eV Å.", "Spins at the conduction edge: the band's two branches lie within 1 meV of each other. The edge is a valley away from the k-points at which time reversal makes them meet, so it has no linear coefficient.", "The remaining notes are on the crystal's structure and ground state.", "Its volume ends 8% smaller than in the measured structure from which it began. The calculation leaves out thermal and zero-point expansion."]}, "run_times": {"this_property": ["r²SCAN single point, 2 runs (43 atoms): 8 s (30 k-points) and 19 s (105 k-points) on 16 vCPUs (AMD EPYC).", "r²SCAN single point with band energies, 2 runs (43 atoms, 30 k-points): 13 s (bands at 32 k-points) and 19 s (bands at 113 k-points) on 16 vCPUs (AMD EPYC).", "r²SCAN+SOC single point with band energies (43 atoms, 30 k-points, with a search for the band edges over many further k-points): 63 s on 16 vCPUs (AMD EPYC).", "Together these used 33 vCPU-minutes."]}}